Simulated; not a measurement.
{"formula": "CuAu6Al", "space_group": "Cmmm", "property": "orbital make-up of the electronic states", "method": {"name": "r²SCAN, with Löwdin's projections of the states", "program": "our DFT code", "known_error": "In our tests on 61 crystals, our DFT code and VASP agreed within 0.05 eV on a centre and 1 point on a share nine times in ten, but another choice of orbitals often changes a share by 10 to 60% of itself, and typically moves a centre by 0.1 eV, or by 0.3 for an early metal's d and 0.7 for a metal's p."}, "notes": ["Our DFT code projects the states on free atoms' orbitals, made orthogonal by Löwdin's method, and our own script averages over energy, so counts and shares are approximate.", "A shell's centre is the mean energy of the middle 80% of its filled states, over all its element's atoms, and its marks are the means around their 10% and 90% points. Its count includes its share of the bonds, so a formally empty shell has one too.", "Energies are from the Fermi level, and states are counted down to −12 eV, or −17 for Al 3p. A shell may have gaps between its marks, so its centre is a mean and needn't be a level. Weight in a distant band can pull a mark far out, and the centre too.", "Densities of states are of both spins, and are converged to about 5%, except beside narrow peaks and in dips. Those at the Fermi level are averaged over about 0.1 eV, so beside a steep edge they take in its tail.", "These states are calculated without spin–orbit coupling, which would split Au 5d."], "caution": "Some of these results are doubtful; see the notes after them.", "structure": {"cell": {"a": 7.824, "b": 7.832, "c": 4.318}, "sites": [["Cu", "2a", 0, 0, 0], ["Au", "4e", 0.25, 0.25, 0], ["Au", "4h", 0.3081, 0, 0.5], ["Au", "4j", 0, 0.1904, 0.5], ["Al", "2b", 0.5, 0, 0]], "relaxed_in": "r²SCAN", "starting_structure": "a calculated one from the Alexandria database"}, "values": {"filled_shells": {"Cu 3d": {"electrons_per_atom": 9.8, "centre_eV": -2.34, "lower_mark_eV": -4.4, "upper_mark_eV": -1.7}, "Au 5d": {"electrons_per_atom": 9.7, "centre_eV": -4.78, "lower_mark_eV": -6.7, "upper_mark_eV": -2.7}, "Al 3p": {"electrons_per_atom": 2.6, "centre_eV": -4.45, "lower_mark_eV": -7.8, "upper_mark_eV": -0.5}}, "states_at_the_fermi_level_per_eV_per_atom": 0.27, "mean_states_per_eV_per_atom_in_ranges_from_the_fermi_level": {"−1.5 to 0 eV": 0.32, "−0.3 to 0 eV": 0.3, "0 to 0.3 eV": 0.25, "0 to 1.5 eV": 0.25}, "shares_at_the_fermi_level_percent": {"Au 5d": 23, "Al 3p": 21, "Cu 3d": 5, "the rest": 52}, "states_at_the_fermi_level_per_eV_per_atom_of_its_element": {"Cu 3d": 0.1, "Au 5d": 0.083, "Al 3p": 0.45}}, "ground_state": {"method": "r²SCAN", "program": "our DFT code", "energy_above_hull_meV_per_atom": 48, "magnetic_order": "none"}, "notes_on_the_results": {"notes": ["Within 1.5 eV of the Fermi level the density of states, per eV and atom and averaged over about 0.1 eV, is highest (0.46) at the lower end of that range. Within 1.5 eV of the Fermi level it is lowest (0.23) at +0.25 eV.", "The rest of the states lies in shells that aren't named, such as most elements' outer s, or in no orbital, as between the atoms. At the Fermi level it is so large that the named shells are a poor description. Most metals' empty p shells aren't projected on, so their neighbours' counts and shares take in part of that weight.", "The remaining notes are on the crystal's structure and ground state.", "The crystal lies 48 meV per atom above another structure of this formula, one built by analogy with a form of CuAu₆Ga, in space group I4/mmm."]}, "run_times": {"this_property": ["Our DFT code, r²SCAN single point with density of states (8 atoms, 392 k-points, 2,160-point k-mesh for the density of states): 20 s on 16 vCPUs (AMD EPYC)."]}}